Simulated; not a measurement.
{"formula": "Rb2Ni3F8", "space_group": "C2/m", "property": "effective masses", "method": {"name": "r²SCAN+U without spin–orbit coupling or phonons, as the bare bands' conductivity masses, averaged over each edge's carriers at 300 K", "program": "The DFT code and BoltzTraP2 26.3.1"}, "notes": ["A carrier's mass is the harmonic mean over directions.", "The distance to the next band is the least at one k-point, among the states within 0.1 eV of the edge.", "A density-of-states mass is that of one band with both spins which would hold as many carriers.", "The moments are held in their order, which a real crystal may have lost at 300 K. Another order, even of nearly the same energy, can halve or double a heavy mass.", "Values are capped at 50 mₑ. A heavier mass is only rough, and the interpolation's noise can make it far too light.", "These masses can depend strongly on the U, and with the same U two codes differed by a quarter in one of our tests. Real carriers in such a crystal may hop as small polarons, which are left out.", "Coordinates of k are in the reciprocal axes of the conventional cell.", "The remaining notes are on the crystal's structure and ground state.", "In our tests on five chlorides and bromides, the gap in r²SCAN with a U was up to 1.5 eV too narrow. We have tested no fluoride, whose gap may be several eV too narrow.", "r²SCAN+U can choose the wrong magnetic order, or give one to a crystal that really has none."], "caution": "Some of these results are doubtful; see the notes after them.", "structure": {"cell": {"a": 13.051, "b": 6.219, "c": 5.345, "beta": 108.12}, "sites": [["Rb", "4i", 0.2727, 0, 0.8244], ["Ni", "2a", 0, 0, 0], ["Ni", "4h", 0, 0.2557, 0.5], ["F", "4i", 0.0849, 0, 0.398], ["F", "4i", 0.4058, 0, 0.5346], ["F", "8j", 0.085, 0.2199, 0.8785]], "relaxed_in": "r²SCAN+U (U = 2.4 eV on Ni)", "starting_structure": "a calculated one from the Alexandria database"}, "values": {"electron_mass_mₑ": 20, "electron_masses_by_direction_mₑ": {"along b": 14, "along c": 15, "normal to the bc plane": "over 50"}, "electron_density_of_states_mass_mₑ": 11, "effective_density_of_conduction_states_at_300_K_per_cm3": 9.1e+20, "conduction_bottom_at": "zone-boundary point k = (0.5, 0.5, −0.5)", "distance_to_the_next_conduction_band_of_its_spin_eV": 0.0, "distance_to_the_conduction_bottom_of_the_other_spin_eV": 0.21, "hole_mass_mₑ": 10, "hole_masses_by_direction_mₑ": {"at 7° from c": 6.0, "along b": 13, "at 7° from the normal to the bc plane": 18}, "hole_density_of_states_mass_mₑ": 7.9, "effective_density_of_valence_states_at_300_K_per_cm3": 5.6e+20, "valence_top_at": "zone-boundary point k = (0, 0, 0.5)", "distance_to_the_next_valence_band_of_its_spin_eV": 0.08, "distance_to_the_valence_top_of_the_other_spin_eV": 0.01}, "ground_state": {"method": "r²SCAN+U", "program": "dft", "energy_above_hull_meV_per_atom": 57, "magnetic_order": "ferromagnetic", "kind_of_order_is_decided_in_this_method": false}, "notes_on_the_results": {"notes": ["Electrons, whose edge lies at the zone-boundary point k = (0.5, 0.5, −0.5): 13.9 mₑ along b, 14.8 along c and 120 normal to the bc plane, with a harmonic mean of 20.2. Their density-of-states mass, that of one band with both spins which would hold as many carriers as all their valleys do, is 10.9 mₑ. At the edge's own wavevector, the next band of its spin lies 0.15 eV higher. Among the states within 0.1 eV of the edge, that vertical distance falls to zero. The other spin's edge lies about 0.21 eV higher.", "HSE06 puts the conduction bottom at Γ, so the electrons' masses may differ from these.", "The remaining notes are on the crystal's structure and ground state.", "The magnetic order is undecided, since the lowest states are too close to rank with confidence.", "The gap depends on the order: in r²SCAN+U and on the same k-points, another state, with opposed spins and no net moment, has a gap that is 0.12 eV wider."], "on_the_method": {"known_error": "We have no test on magnets or on bands as narrow as its electrons' and holes', whose masses depend strongly on the functional and the U, and whose real carriers often hop as small polarons."}}, "run_times": {"this_property": ["r²SCAN+U single point with band energies, 6 runs (13 atoms, 216 k-points, spin-polarised): from 11 s (bands at 18 k-points) to 52 s (bands at 320 k-points) on 16 vCPUs (Intel Xeon), summing to 2.9 min.", "BoltzTraP2, band interpolation and Boltzmann transport (13 atoms, 16 bands, 360 irreducible k-points): 13 s on 4 vCPUs (AMD EPYC).", "Together these used 46 vCPU-minutes."]}}